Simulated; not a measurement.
{"formula": "Ni2MnSi", "space_group": "P4/mmm", "property": "Bader charges", "method": {"name": "r²SCAN, with Bader's analysis of the density", "program": "our DFT code", "known_error": "In our tests on over 100 crystals, our DFT code's and VASP's mean charges of an element differed by 0.01 e in the median, and by about 0.3 e at most, in perchlorates, where our DFT code's match a calculation with all the electrons."}, "notes": ["A Bader charge is not an oxidation state: in a salt it's usually smaller, and in an alloy it also counts how the atoms share the space.", "Our own script averages the atoms' charges, and gives any maximum of the density on a bond between two like atoms of a non-metal or metalloid to those atoms.", "Electrons between the atoms, as in an electride, count as an atom's unless the density has a maximum there.", "The remaining notes are on the crystal's structure and ground state.", "r²SCAN can give a metal moments that are too large, or that the real one lacks, and can choose the wrong order."], "caution": "The crystal's structure or ground state is in some doubt; see the notes after the results.", "values": {"mean_charges_e": {"Ni": -0.36, "Mn": 0.7, "Si": 0.02}, "mean_basin_volumes_Å3": {"Ni": 11.6, "Mn": 9.8, "Si": 12.7}}, "structure": {"cell": {"a": 3.695, "c": 3.339}, "sites": [["Ni", "2e", 0, 0.5, 0.5], ["Mn", "1a", 0, 0, 0], ["Si", "1c", 0.5, 0.5, 0]], "relaxed_in": "r²SCAN", "starting_structure": "a calculated one from the Alexandria database"}, "ground_state": {"method": "r²SCAN", "program": "our DFT code", "energy_above_hull_meV_per_atom": 112, "magnetic_order": "antiferromagnetic", "kind_of_order_is_decided_in_this_method": false}, "notes_on_the_results": {"notes": ["The remaining notes are on the crystal's structure and ground state.", "Another structure of this formula, one from the Materials Project in space group Fm-3m, lies 38 meV per atom below the crystal.", "The magnetic order is undecided, since the lowest states are too close to rank with confidence."]}, "run_times": {"this_property": ["Our DFT code, r²SCAN single point with Bader charges (16 atoms, 1,280 k-points, spin-polarised): 38 s on 16 vCPUs (AMD EPYC)."]}}